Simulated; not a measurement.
{"material": "amorphous SiO₂/largely crystalline HfO₂ with an oxide layer of 50% Gd and 50% Ti", "family": "dipole layers between amorphous silica and largely crystalline hafnia", "design": {"dopant": "Gd", "codopant": "Ti", "share": 50}, "added_cations_1e14_per_cm2": {"Gd": 3.63, "Ti": 3.63}, "method": "Learned potentials made this structure. NEP89 quenched the two films, and PET-MAD relaxed them, and then, with every mass set to 25 u, melted the middle of the stack at 5000 K, held it at 3200 K for 4.5 ps, cooled it to 1400 K in 9 ps and then to 100 K, and relaxed it. r²SCAN in VASP at 420 eV (PAW, Γ point, dipole correction) then relaxed it for up to 12 steps, towards 0.12 eV/Å. Atoms tagged 0 stayed where the potentials put them, and those tagged 2 moved as one body. A threshold shift is the vacuum step of a blank, which is the same stack with a layer of HfO₂, less this stack's. The learned potential is poor for open 4f shells, so it melted Y in place of Gd, and only the DFT relaxation tells the two apart. There Gd is trivalent, with its 4f electrons held in the core, so their levels are left out of the gap. Our DFT code has no PAW file of Eu, Gd or Yb with 4f in the core, so VASP calculated these cells. The undoped ones are our DFT code's.", "check_against_measurements": "This method missed its check: for six elements, differences between mean shifts were 0.32 V off, where 0.25 was allowed and predicting no change gives 0.44. That supports a large change's direction, and not its size. The other quantities are unchecked. Measured with Gd alone, in other stacks: about −0.35 V from a cap of unknown dose, though +0.11 V without the gate's silicon overlayer (Caraveo-Frescas et al., Applied Physics Letters, 2012). Measured with Ti alone, in other stacks: about +0.25 V for 1 nm of its oxide (Maeng et al., Applied Physics Letters 96, 082905, 2010).", "limits": "There is no silicon channel, gate metal or fixed charge, and the layer was put at the interface by hand. The potentials have no explicit long-range electrostatics. PET-MAD's energies favour large dipoles more than r²SCAN's do, so it probably exaggerates differences between layers. The slab's free faces can set its gap. The melt's height is fixed by an assumed volume for each oxide, which the added thickness mostly repeats.", "note": "This is one small glass. Its step scatters from glass to glass by 0.6 to 1.2 V, depending on the layer, so only the mean of many is a prediction. A state's shares are of its weight inside VASP's PAW spheres, and another division would give other shares.", "zero_of_the_shifts": "The blank only adds HfO₂ to HfO₂, which should shift nothing, yet its vacuum step lies 0.26 ± 0.05 V from that of the stack with no layer, for an unknown cause. So the zero of these shifts is unsure by about that much, and those from the blank were mostly more negative than the measured ones.", "threshold_shift_of_all_cells_V": {"mean": -0.309, "standard_error": 0.072, "cells": 126, "mean_from_the_stack_with_no_layer": -0.04}, "r2SCAN": {"vacuum_step_hafnia_less_silica_eV": -2.056, "slab_gap_eV": 3.365, "highest_filled_state_shares": {"O": 0.98, "Si": 0.0, "Hf": 0.0, "Ti": 0.01, "Gd": 0.01}, "lowest_empty_state_shares": {"O": 0.08, "Si": 0.0, "Hf": 0.08, "Ti": 0.84, "Gd": 0.0}, "threshold_shift_V": 0.885, "largest_force_left_eV_per_angstrom": 0.194, "dopants": {"Gd": {"effective_coordination_number": 4.74, "oxygen_bond_angstrom": 2.268, "share_of_its_oxygens_on_Si": 0.56, "share_of_its_oxygens_on_Hf": 0.31}, "Ti": {"effective_coordination_number": 4.88, "oxygen_bond_angstrom": 1.916, "share_of_its_oxygens_on_Si": 0.32, "share_of_its_oxygens_on_Hf": 0.59}}, "Si_O_Si_bridges": 39, "oxygens_on_one_Si": 18, "O_O_bonds": 0}, "structure_from_the_learned_potentials": {"cell_angstrom": [10.5, 10.5, 29.0], "elements": "O O O O O Si Si O O O O O O O Si O O Si O O O Si Si Si Si O O Si O O O Si O Si O O O O O O O Si O O O Si O Si O O Si Si O O Si O Si O O Si Si O O O Si O Si O O Si O Si Hf Hf Hf Hf Hf O O O O Hf O O Hf O Hf Hf Hf O O O O Hf O Hf O O O O O O O O O O O O O O O Hf Hf O Hf O Hf O O O Hf O Hf O O O O Hf O Hf O Hf Hf Hf O O O O O O O O O Hf O O Ti Gd O O O O O Ti Gd O O O Gd O Ti Gd O O O Ti", "tags": "1110111100111110000111101000101100000110110110000100000100101100011000012121212121222121221112221112222122112112122122121111221111112122122122111111111111111111111111", "positions_angstrom": [[6.324, 0.402, 11.493], [4.844, 8.524, 11.536], [2.14, 4.474, 10.004], [6.349, 4.383, 5.711], [6.715, 8.818, 9.439], [4.026, 7.169, 11.329], [2.644, 3.019, 10.701], [5.14, 5.988, 11.076], [3.03, 7.819, 6.063], [0.044, 4.913, 8.441], [10.365, 0.212, 9.961], [8.062, 2.35, 12.007], [8.558, 9.342, 11.878], [5.542, 2.534, 12.771], [1.102, 0.435, 10.989], [4.617, 9.996, 6.232], [5.6, 1.878, 5.717], [1.66, 4.864, 8.498], [2.139, 3.711, 7.465], [3.184, 6.617, 12.577], [7.571, 7.205, 11.269], [9.999, 1.848, 16.25], [2.479, 8.818, 9.385], [7.954, 4.515, 5.975], [6.701, 5.966, 10.591], [3.749, 8.804, 8.412], [10.024, 2.492, 7.397], [2.183, 3.877, 5.845], [6.226, 2.624, 10.136], [4.959, 3.397, 7.791], [1.38, 7.021, 16.411], [8.765, 3.639, 11.282], [3.728, 3.622, 5.415], [8.817, 10.15, 6.111], [9.662, 0.844, 5.38], [1.021, 2.878, 5.249], [1.15, 9.013, 8.41], [10.104, 0.72, 15.105], [6.585, 6.227, 9.012], [2.187, 6.271, 7.903], [10.026, 4.223, 12.034], [6.523, 1.998, 11.616], [5.723, 0.973, 8.19], [9.512, 8.269, 9.652], [2.38, 10.056, 10.422], [6.803, 7.678, 8.262], [1.872, 5.429, 5.436], [10.202, 9.527, 8.894], [5.679, 7.827, 7.093], [2.932, 3.56, 12.191], [5.149, 3.364, 6.163], [10.038, 2.383, 5.769], [9.385, 9.998, 7.613], [8.171, 4.303, 7.591], [5.798, 0.552, 6.608], [3.759, 2.302, 9.787], [9.48, 3.697, 8.339], [8.848, 3.365, 5.229], [0.799, 0.025, 12.493], [4.233, 8.568, 6.898], [9.077, 7.97, 11.18], [9.154, 3.136, 9.783], [7.244, 10.468, 6.228], [8.555, 5.945, 5.459], [9.135, 7.288, 6.178], [7.529, 4.702, 11.094], [5.173, 2.302, 8.968], [8.223, 7.359, 7.537], [0.26, 7.228, 6.356], [1.817, 6.752, 6.391], [8.934, 8.699, 5.377], [0.262, 6.993, 15.195], [0.916, 1.398, 23.335], [4.757, 4.992, 19.527], [3.51, 3.149, 22.25], [10.157, 8.186, 19.652], [8.758, 6.648, 22.227], [6.097, 4.681, 18.087], [2.394, 4.897, 21.954], [6.733, 0.956, 18.947], [7.639, 4.899, 21.942], [2.779, 1.914, 16.491], [4.881, 3.153, 23.723], [7.323, 10.143, 23.76], [6.175, 1.397, 23.346], [9.224, 10.154, 19.952], [3.511, 6.65, 22.247], [5.056, 5.036, 16.266], [8.756, 10.148, 22.226], [2.067, 3.146, 23.771], [3.808, 4.99, 14.473], [3.92, 1.068, 17.97], [10.236, 7.182, 11.891], [6.175, 4.898, 23.343], [10.125, 3.148, 23.702], [0.92, 4.896, 23.337], [9.486, 1.13, 17.703], [0.668, 3.487, 19.2], [4.348, 6.892, 15.882], [4.92, 1.405, 21.764], [4.921, 8.399, 21.763], [7.324, 6.648, 23.758], [2.066, 6.649, 23.763], [3.969, 10.127, 20.101], [7.64, 8.398, 21.939], [10.167, 1.402, 21.745], [6.074, 6.579, 19.85], [3.554, 6.698, 20.08], [10.168, 8.402, 21.747], [6.913, 6.667, 16.533], [10.392, 8.506, 14.748], [6.177, 8.396, 23.342], [8.224, 4.8, 16.084], [7.323, 3.15, 23.76], [0.919, 8.399, 23.334], [3.281, 8.616, 14.399], [3.508, 10.152, 22.246], [4.879, 10.152, 23.718], [0.933, 2.552, 16.556], [2.065, 10.149, 23.767], [4.04, 3.122, 13.841], [8.955, 8.257, 18.067], [4.979, 1.372, 19.614], [4.134, 3.146, 20.059], [10.126, 6.65, 23.701], [4.88, 6.65, 23.723], [1.509, 0.796, 19.265], [4.918, 8.278, 19.663], [8.85, 6.646, 20.155], [2.302, 6.861, 18.173], [6.491, 8.714, 18.52], [7.518, 6.722, 18.449], [8.757, 3.149, 22.227], [10.248, 1.649, 19.584], [2.392, 1.401, 21.952], [10.168, 4.897, 21.749], [8.914, 3.176, 20.151], [2.395, 8.402, 21.953], [4.918, 4.903, 21.764], [0.711, 6.295, 19.286], [10.124, 10.154, 23.7], [7.639, 1.398, 21.948], [2.884, 1.551, 14.508], [7.936, 10.134, 18.024], [4.295, 3.11, 16.016], [1.415, 2.012, 10.79], [3.064, 6.825, 14.461], [1.118, 5.624, 12.01], [6.554, 4.445, 15.133], [3.515, 5.238, 17.927], [6.682, 8.877, 13.616], [2.111, 10.437, 16.636], [1.252, 6.269, 14.111], [9.994, 4.732, 19.584], [8.674, 9.774, 14.095], [7.473, 9.925, 16.109], [8.855, 5.144, 18.049], [2.745, 7.446, 10.293], [5.804, 8.509, 15.495], [3.714, 8.438, 18.064], [6.566, 9.142, 11.411], [1.601, 10.085, 14.414], [8.926, 2.986, 15.918], [9.471, 6.066, 15.302], [1.398, 8.693, 18.876], [2.544, 10.112, 18.379]]}, "structure_after_r2SCAN": {"cell_angstrom": [10.5, 10.5, 29.0], "elements": "O O O O O Si Si O O O O O O O Si O O Si O O O Si Si Si Si O O Si O O O Si O Si O O O O O O O Si O O O Si O Si O O Si Si O O Si O Si O O Si Si O O O Si O Si O O Si O Si Hf Hf Hf Hf Hf O O O O Hf O O Hf O Hf Hf Hf O O O O Hf O Hf O O O O O O O O O O O O O O O Hf Hf O Hf O Hf O O O Hf O Hf O O O O Hf O Hf O Hf Hf Hf O O O O O O O O O Hf O O Ti Gd O O O O O Ti Gd O O O Gd O Ti Gd O O O Ti", "tags": "1110111100111110000111101000101100000110110110000100000100101100011000012121212121222121221112221112222122112112122122121111221111112122122122111111111111111111111111", "positions_angstrom": [[6.292, 0.458, 11.457], [4.84, 8.541, 11.432], [2.137, 4.468, 9.999], [6.349, 4.383, 5.711], [6.745, 8.843, 9.409], [4.034, 7.177, 11.286], [2.657, 3.028, 10.697], [5.139, 5.974, 11.1], [3.03, 7.819, 6.063], [0.044, 4.913, 8.441], [10.346, 0.252, 9.918], [8.034, 2.365, 12.032], [8.549, 9.391, 11.795], [5.513, 2.559, 12.794], [1.054, 0.451, 10.974], [4.617, 9.996, 6.232], [5.6, 1.878, 5.717], [1.66, 4.864, 8.498], [2.139, 3.711, 7.465], [3.207, 6.714, 12.58], [7.543, 7.243, 11.281], [9.841, 2.148, 16.189], [2.471, 8.812, 9.383], [7.954, 4.515, 5.975], [6.704, 5.973, 10.617], [3.749, 8.804, 8.412], [10.024, 2.492, 7.397], [2.183, 3.877, 5.845], [6.211, 2.691, 10.14], [4.959, 3.397, 7.791], [1.142, 7.288, 16.444], [8.782, 3.638, 11.308], [3.728, 3.622, 5.415], [8.817, 10.15, 6.111], [9.662, 0.844, 5.38], [1.021, 2.878, 5.249], [1.15, 9.013, 8.41], [10.008, 1.022, 15.05], [6.582, 6.241, 9.039], [2.187, 6.271, 7.903], [10.054, 4.156, 12.093], [6.487, 2.046, 11.618], [5.723, 0.973, 8.19], [9.533, 8.26, 9.65], [2.327, 10.026, 10.457], [6.803, 7.678, 8.262], [1.872, 5.429, 5.436], [10.202, 9.527, 8.894], [5.679, 7.827, 7.093], [2.971, 3.615, 12.168], [5.149, 3.364, 6.163], [10.038, 2.383, 5.769], [9.385, 9.998, 7.613], [8.171, 4.303, 7.591], [5.798, 0.552, 6.608], [3.758, 2.291, 9.785], [9.48, 3.697, 8.339], [8.848, 3.365, 5.229], [0.663, 0.066, 12.466], [4.233, 8.568, 6.898], [9.059, 7.982, 11.169], [9.162, 3.155, 9.799], [7.244, 10.468, 6.228], [8.555, 5.945, 5.459], [9.135, 7.288, 6.178], [7.574, 4.739, 11.131], [5.174, 2.305, 8.967], [8.223, 7.359, 7.537], [0.26, 7.228, 6.356], [1.817, 6.752, 6.391], [8.934, 8.699, 5.377], [0.121, 7.223, 15.153], [0.718, 1.712, 23.249], [4.54, 5.271, 19.448], [3.313, 3.462, 22.164], [9.96, 8.522, 19.59], [8.561, 6.962, 22.141], [5.823, 4.779, 18.04], [2.196, 5.211, 21.869], [6.504, 1.26, 18.839], [7.442, 5.213, 21.856], [2.584, 2.161, 16.423], [4.684, 3.466, 23.638], [7.126, 10.456, 23.674], [5.978, 1.71, 23.26], [8.992, 10.466, 19.898], [3.314, 6.964, 22.162], [4.855, 5.148, 16.255], [8.559, 10.462, 22.14], [1.87, 3.46, 23.686], [3.554, 5.072, 14.502], [3.655, 1.41, 17.963], [10.191, 7.165, 11.891], [5.978, 5.212, 23.258], [9.928, 3.462, 23.616], [0.722, 5.209, 23.251], [9.299, 1.421, 17.634], [0.449, 3.762, 19.146], [4.29, 7.036, 15.809], [4.723, 1.718, 21.679], [4.724, 8.712, 21.678], [7.127, 6.962, 23.672], [1.869, 6.962, 23.678], [3.79, 10.43, 20.021], [7.442, 8.711, 21.854], [9.97, 1.715, 21.66], [5.857, 6.862, 19.67], [3.359, 7.009, 20.021], [9.971, 8.716, 21.661], [6.834, 6.897, 16.496], [10.245, 8.731, 14.693], [5.98, 8.709, 23.256], [8.039, 5.087, 16.02], [7.126, 3.463, 23.674], [0.722, 8.713, 23.249], [3.256, 8.807, 14.379], [3.311, 10.465, 22.161], [4.682, 10.465, 23.633], [0.772, 2.862, 16.52], [1.868, 10.462, 23.682], [4.022, 3.24, 13.846], [8.788, 8.608, 17.996], [4.773, 1.693, 19.545], [3.899, 3.446, 20.014], [9.929, 6.963, 23.616], [4.682, 6.964, 23.638], [1.256, 1.058, 19.281], [4.729, 8.567, 19.569], [8.644, 6.995, 20.086], [2.098, 7.154, 18.163], [6.312, 9.021, 18.445], [7.386, 7.1, 18.376], [8.56, 3.463, 22.141], [10.021, 1.949, 19.517], [2.195, 1.714, 21.866], [9.971, 5.21, 21.663], [8.698, 3.483, 20.087], [2.198, 8.716, 21.868], [4.721, 5.217, 21.678], [0.494, 6.606, 19.252], [9.926, 10.468, 23.615], [7.442, 1.711, 21.863], [2.785, 1.741, 14.465], [7.726, 10.46, 17.929], [4.211, 3.222, 15.994], [1.438, 2.014, 10.829], [3.019, 6.985, 14.417], [1.109, 5.62, 12.055], [6.358, 4.693, 15.081], [3.291, 5.524, 17.876], [6.648, 8.994, 13.488], [1.913, 10.726, 16.628], [1.186, 6.525, 14.115], [9.783, 5.043, 19.512], [8.62, 10.11, 13.946], [7.318, 10.232, 16.022], [8.64, 5.444, 17.992], [2.738, 7.422, 10.268], [5.72, 8.716, 15.37], [3.519, 8.722, 18.001], [6.564, 9.187, 11.358], [1.536, 10.244, 14.404], [8.746, 3.273, 15.87], [9.35, 6.262, 15.212], [1.221, 8.97, 18.869], [2.348, 10.413, 18.387]]}, "run_times": ["melt and quench of 2 cells with the learned potential PET-MAD, 64 runs (166 atoms): 3,699 to 5,642 s each on 4 vCPUs (AMD EPYC).", "r²SCAN relaxation in VASP, 128 runs (166 atoms): 1,316 to 18,866 s each on 16 vCPUs (AMD EPYC, Intel Xeon).", "HSE06 single point in VASP, 4 runs (166 atoms): 1,279 to 2,992 s each on 16 vCPUs (AMD EPYC, Intel Xeon)."]}